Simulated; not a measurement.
{"formula": "CuInGeSe4", "space_group": "I-4", "property": "point defect", "of": {"defect": "F on Se's site"}, "method": {"name": "HSE06 supercell at one k-point, with the atoms held where r²SCAN+rVV10 left them after a search in PBEsol, and corrected for its size", "program": "VASP 6.6.1, with our DFT code for the band gap and the permittivities, and pydefect 0.10.1 for the correction", "known_error": "Twenty donors' levels were 0.13 eV from measured ones on average, but the eight deeper than 0.1 eV were 0.3 off and the worst 1.2."}, "notes": ["Charges from +1 to −1 were calculated, in a supercell of 56 atoms whose images lie 11.5 Å apart. There, at one mean-value k-point, away from Γ, VASP relaxed eleven defect structures with PBEsol, and then, with r²SCAN+rVV10, the best at each charge that the defect held. A relaxation stops, often at its first step in the second functional, once it is predicted to gain under 4 meV more in the first or 8 meV in the second, and that gain is counted. One that runs out of steps may have up to 50 meV left. The size correction (after Kumagai and Oba) uses a static permittivity of 10.7 to 11.8 by axis.", "Only the nearest neighbours are listed, so longer bonds may be left out.", "The remaining notes are on the crystal's structure and ground state.", "r²SCAN+rVV10 puts Cu's and Ag's filled d levels too high, so such a compound's gap is typically 0.6 to 1.1 eV too narrow, and can close."], "caution": "Some of these results are doubtful; see the notes after them.", "structure": {"cell": {"a": 5.744, "c": 10.655}, "sites": [["Cu", "2a", 0, 0, 0], ["In", "2b", 0, 0, 0.5], ["Ge", "2c", 0, 0.5, 0.25], ["Se", "8g", 0.2372, 0.232, 0.137]], "relaxed_in": "r²SCAN+rVV10", "starting_structure": "a calculated one from the Materials Project"}, "values": {"host_band_gap_eV": 1.74, "stable_charges": [1, -1], "transition_levels": [{"charges": "+1/-1", "above_valence_band_eV": 1.1, "below_conduction_band_eV": 0.64}]}, "ground_state": {"method": "r²SCAN+rVV10", "program": "our DFT code", "energy_above_hull_meV_per_atom": 0, "magnetic_order": "none"}, "notes_on_the_results": {"notes": ["VASP then ran HSE06 on three of the defect's structures and on the perfect cell, with the atoms held. Those are the states that were stable in r²SCAN or might become so, and the hybrid hasn't tested any other charge. The valence-band top is the perfect cell's highest level, moved by r²SCAN's step from its k-point to the true top, and the gap of 1.7 eV is HSE06's by our DFT code.", "As the Fermi level rises through the gap, the defect's charge goes from +1 to −1. (+1/−1) lies 1.10 eV above the valence-band top and 0.64 eV below the conduction-band bottom. It takes more than one electron at once (negative U), and there the charge 0 lies 0.26 eV higher.", "Counting from the valence-band top, the study from r²SCAN+rVV10's energies, in the same gap, has (+1/−1) at 0.94 eV.", "At a charge of +1, it has 1 Ge at 1.90 Å and 1 In at 2.30 Å, where Se had 1 Ge at 2.38 Å, 1 Cu at 2.40 Å and 1 In at 2.60 Å (of which 1 Cu is now 3.56 Å away), and lies 1.0 Å off the site. At a charge of −1, it has 1 Cu at 2.08 Å and 1 In at 2.11 Å, where Se had 1 Ge at 2.38 Å, 1 Cu at 2.40 Å and 1 In at 2.60 Å (of which 1 Ge is now 3.04 Å away), and lies 1.0 Å off the site.", "Another form of this crystal is 2 meV per atom lower, so this one may be unstable to a distortion that this supercell can't hold."]}, "run_times": {"this_property": ["Our DFT code, r²SCAN single point, 2 runs (7 atoms): 8 s (4×4×4 k-mesh) and 12 s (245 k-points) on 4 vCPUs (AMD EPYC).", "Our DFT code, r²SCAN single point with band energies, 3 runs (7 atoms): from 7 s (4×4×4 k-mesh, bands at 3 k-points) to 14 s (4×4×4 k-mesh, bands at 62 k-points) on 4 vCPUs (AMD EPYC), summing to 28 s.", "Our DFT code, HSE06 single point with band energies (7 atoms, 5×5×5 k-mesh, bands at 2 k-points): 84 s on 16 vCPUs (AMD EPYC).", "Our DFT code, r²SCAN DFPT Γ-point phonons, permittivity and Born charges with their ground state (7 atoms, 128 k-points, 9×9×9 k-mesh for the density and further k-points of its own for the field's response): 6.8 min on 4 vCPUs (Intel Xeon 6975P-C).", "pydefect, finite-size charge corrections, 15 runs: 2 to 4 s each on 4 vCPUs (AMD EPYC), summing to 37 s.", "Its runs, timed or not, include those on the perfect crystal, and the semilocal search for the defect's structures."]}}